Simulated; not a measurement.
{"formula": "LaMo2SbO9", "space_group": "C2/c", "property": "electric field gradients and quadrupole couplings", "method": {"name": "r²SCAN", "program": "dft", "known_error": "In our tests on 74 crystals, 83 quadrupole couplings of various elements lay typically 10% from the measured ones, and within 25% four times in five, though small ones can be far off."}, "notes": ["The gradients are for atoms at rest. Vzz is the tensor's principal value of largest size. A coupling is the size of eQVzz/h, for the isotope's tabulated quadrupole moment Q (Stone, IAEA, INDC(NDS)-0833, 2021). A site's number counts its element's sites in the structure's order.", "Spin–orbit coupling is left out, which can move the gradients at and beside Sb. In our tests it moved some heavy elements' by next to nothing, and Bi's in Bi₂Se₃ by over half.", "The remaining notes are on the crystal's structure and ground state.", "In a wide-gap oxide of Ti, V, Nb, Ta, Mo or W, the gap in r²SCAN is typically 0 to 15% below the measured edge of absorption, by our tests."], "caution": "Some of these results are doubtful; see the notes after them.", "structure": {"cell": {"a": 13.22, "b": 14.628, "c": 11.025, "beta": 123.44}, "sites": [["La", "4e", 0, 0.1233, 0.25], ["La", "4e", 0, 0.676, 0.25], ["Mo", "8f", 0.1553, 0.1054, 0.0285], ["Mo", "8f", 0.2487, 0.1861, 0.6981], ["Sb", "8f", 0.1337, 0.4872, 0.5378], ["O", "8f", 0.0179, 0.4439, 0.5985], ["O", "8f", 0.0776, 0.0192, 0.9018], ["O", "8f", 0.0879, 0.2105, 0.9456], ["O", "8f", 0.1256, 0.2623, 0.2847], ["O", "8f", 0.1444, 0.0862, 0.1792], ["O", "8f", 0.1431, 0.1588, 0.5165], ["O", "8f", 0.1824, 0.2634, 0.7563], ["O", "8f", 0.1915, 0.4083, 0.9286], ["O", "8f", 0.202, 0.4189, 0.1944]], "relaxed_in": "r²SCAN", "starting_structure": "a calculated one from the Materials Project"}, "values": {"sites": {"La1": {"Vzz_1e21_V_per_m2": 5.67, "asymmetry": 0.36, "isotope": "139La", "quadrupole_coupling_size_MHz": 28.3, "highest_NQR_line_MHz": 5.98}, "La2": {"Vzz_1e21_V_per_m2": 4.2, "asymmetry": 0.67, "isotope": "139La", "quadrupole_coupling_size_MHz": 20.9, "highest_NQR_line_MHz": 4.27}, "Mo1": {"Vzz_1e21_V_per_m2": 7.29, "asymmetry": 0.25, "isotope": "95Mo", "quadrupole_coupling_size_MHz": 3.88, "highest_NQR_line_MHz": 1.15}, "Mo2": {"Vzz_1e21_V_per_m2": 1.4, "asymmetry": 0.32, "isotope": "95Mo", "quadrupole_coupling_size_MHz": 0.747, "highest_NQR_line_MHz": 0.22}, "Sb": {"Vzz_1e21_V_per_m2": -40.2, "asymmetry": 0.06, "Vzz_axis": "at 38° to its shortest bond (to O)", "isotope": "121Sb", "quadrupole_coupling_size_MHz": 528, "highest_NQR_line_MHz": 158}, "O1": {"Vzz_1e21_V_per_m2": 6.94, "asymmetry": 0.74, "isotope": "17O", "quadrupole_coupling_size_MHz": 4.3, "highest_NQR_line_MHz": 1.19}, "O2": {"Vzz_1e21_V_per_m2": -2.21, "asymmetry": 0.93, "isotope": "17O", "quadrupole_coupling_size_MHz": 1.37, "highest_NQR_line_MHz": 0.367}, "O3": {"Vzz_1e21_V_per_m2": 2.32, "asymmetry": 0.35, "isotope": "17O", "quadrupole_coupling_size_MHz": 1.44, "highest_NQR_line_MHz": 0.421}, "O4": {"Vzz_1e21_V_per_m2": -2.17, "asymmetry": 0.75, "isotope": "17O", "quadrupole_coupling_size_MHz": 1.35, "highest_NQR_line_MHz": 0.371}, "O5": {"Vzz_1e21_V_per_m2": -2.82, "asymmetry": 0.77, "isotope": "17O", "quadrupole_coupling_size_MHz": 1.74, "highest_NQR_line_MHz": 0.479}, "O6": {"Vzz_1e21_V_per_m2": 2.19, "asymmetry": 0.66, "isotope": "17O", "quadrupole_coupling_size_MHz": 1.36, "highest_NQR_line_MHz": 0.379}, "O7": {"Vzz_1e21_V_per_m2": -1.89, "asymmetry": 0.91, "isotope": "17O", "quadrupole_coupling_size_MHz": 1.17, "highest_NQR_line_MHz": 0.314}, "O8": {"Vzz_1e21_V_per_m2": 3.79, "asymmetry": 0.47, "isotope": "17O", "quadrupole_coupling_size_MHz": 2.35, "highest_NQR_line_MHz": 0.677}, "O9": {"Vzz_1e21_V_per_m2": 8.87, "asymmetry": 0.07, "isotope": "17O", "quadrupole_coupling_size_MHz": 5.49, "highest_NQR_line_MHz": 1.65}}}, "ground_state": {"method": "r²SCAN", "program": "dft", "energy_above_hull_meV_per_atom": 0, "magnetic_order": "none"}, "notes_on_the_results": {"notes": ["Among the atoms of Sb, Vzz lies along 2 different directions.", "By Löwdin's projections, Sb's p orbital along the axis of Vzz holds 0.84 electrons, and the two across it 0.49 each on average. These counts move charge from anions to cations, so they compare only between sites with like neighbours, and to about 0.03 electron. In our tests such counts followed large changes of a gradient, but not always those of about 10%.", "Where the asymmetry is near 1, Vzz's sign and axis say little."]}, "run_times": {"this_property": ["r²SCAN single point with electric field gradients (52 atoms, 48 k-points): 40 s on 16 vCPUs (AMD EPYC).", "r²SCAN single point (52 atoms, 48 k-points): 3.0 min on 16 vCPUs (Intel Xeon).", "Together these used 59 vCPU-minutes."]}}